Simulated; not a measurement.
{"material": "amorphous SiO₂/largely crystalline HfO₂ with an oxide layer of Pr, at 3.6×10¹⁴ cations/cm²", "family": "thinner and thicker dipole layers between amorphous silica and largely crystalline hafnia", "design": {"dopant": "Pr", "codopant": null, "share": 50, "cations": 4}, "added_cations_1e14_per_cm2": {"Pr": 3.63}, "method": "Learned potentials made this structure. NEP89 quenched the two films, and PET-MAD relaxed them, and then, with every mass set to 25 u, melted the middle of the stack at 5000 K, held it at 3200 K for 4.5 ps, cooled it to 1400 K in 9 ps and then to 100 K, and relaxed it. r²SCAN in our DFT code at 500 eV (PAW, Γ point, dipole correction) then relaxed it for up to 12 steps, towards 0.12 eV/Å. Atoms tagged 0 stayed where the potentials put them, and those tagged 2 moved as one body. The undoped stacks' and crystalline oxides' values were calculated beforehand in our DFT code, with the same PAW files. A threshold shift is the vacuum step of a blank, which is the same stack with a layer of HfO₂, less this stack's. The learned potential is poor for open 4f shells, so it melted La in place of Pr, and only the DFT relaxation tells the two apart. There Pr is trivalent, with its 4f electrons held in the core, so their levels are left out of the gap. The blank's layer has as many cations as this one. What HSE06 adds to the blank is taken from a blank with eight. No cell was tested for whether bonds still join the silica to the hafnia.", "check_against_measurements": "At this dose the method failed its check. With La, Al and Y, mean shifts from the blank were 0.165 V off, where predicting no shift gives 0.166, though the three came out in the measured order. From the stack with no layer, which wasn't the check's zero, they were 0.05 V off. The measured values were interpolated or scaled from other doses, and the other elements and quantities are unchecked at this one. No measured shift was compared for Pr.", "limits": "There is no silicon channel, gate metal or fixed charge, and the layer was put at the interface by hand. The potentials have no explicit long-range electrostatics. PET-MAD's energies favour large dipoles more than r²SCAN's do, so it probably exaggerates differences between layers. The slab's free faces can set its gap. The melt's height is fixed by an assumed volume for each oxide, which the added thickness mostly repeats.", "note": "This is one small glass. Its step scatters from glass to glass by 0.6 to 1.2 V, depending on the layer, so only the mean of many is a prediction. A state's shares are as our DFT code divides it among the atoms, and another division would give other shares.", "caution": "Some of these results are doubtful; see the notes after them.", "zero_of_the_shifts": "The blank only adds HfO₂ to HfO₂, which should shift nothing, yet its vacuum step lies 0.21 ± 0.05 V from that of the stack with no layer, for an unknown cause. So the zero of these shifts is unsure by about that much, and those from the blank were mostly more negative than the measured ones.", "threshold_shift_of_all_cells_V": {"mean": -0.309, "standard_error": 0.072, "cells": 127, "mean_from_the_stack_with_no_layer": -0.095}, "r2SCAN": {"vacuum_step_hafnia_less_silica_eV": -1.061, "slab_gap_eV": 3.737, "highest_filled_state_shares": {"O": 0.95, "Si": 0.0, "Hf": 0.04, "Pr": 0.01}, "lowest_empty_state_shares": {"O": 0.42, "Si": 0.0, "Hf": 0.58, "Pr": 0.0}, "threshold_shift_V": -0.929, "largest_force_left_eV_per_angstrom": 0.89, "dopants": {"Pr": {"effective_coordination_number": 4.91, "oxygen_bond_angstrom": 2.394, "share_of_its_oxygens_on_Si": 0.47, "share_of_its_oxygens_on_Hf": 0.59}}, "Si_O_Si_bridges": 43, "oxygens_on_one_Si": 10, "O_O_bonds": 0}, "structure_from_the_learned_potentials": {"cell_angstrom": [10.5, 10.5, 28.0], "elements": "O O O Si O O O Si Si Si O O O O Si O O O O O O O O O O Si Si O O O Si Si O Si O O Si O O O Si Si Si O Si O O Si O O O O O O O O Si O Si O O Si Si O Si O Si Si O Si O O O Hf O O Hf O O Hf O O O Hf O O Hf Hf Hf O O Hf Hf O O O Hf Hf O O O O O O O Hf O Hf Hf Hf O O O O O O O Hf O O Hf O O Hf O Hf O O O Hf Hf O Hf O O O O O O O O Hf Hf O Pr Pr O O O Pr O O O Pr", "tags": "1001110110101101100000101001101011100010000010100111001000101100001101112212211111121222211122112122221221111212122211112211211111112121122221211111111111", "positions_angstrom": [[9.389, 1.695, 13.38], [8.244, 7.063, 5.113], [1.873, 1.411, 6.932], [4.654, 2.329, 13.899], [6.571, 5.032, 11.698], [2.797, 9.11, 15.123], [1.326, 9.439, 7.201], [7.613, 6.211, 11.08], [10.229, 2.857, 9.514], [7.905, 9.722, 8.408], [7.612, 2.599, 11.791], [9.821, 8.393, 6.391], [7.232, 7.825, 11.382], [0.859, 1.65, 16.428], [4.308, 3.884, 6.321], [2.419, 9.575, 9.623], [5.858, 3.166, 9.887], [9.495, 9.501, 8.738], [7.973, 9.884, 5.198], [5.726, 4.216, 5.598], [7.394, 2.097, 5.465], [3.8, 10.243, 7.426], [1.45, 4.44, 12.212], [7.485, 3.846, 7.515], [7.615, 5.978, 9.45], [7.238, 3.66, 5.902], [0.405, 1.994, 6.681], [1.18, 3.479, 9.774], [3.43, 8.866, 12.147], [1.698, 5.361, 7.668], [4.234, 10.269, 12.437], [2.68, 9.256, 8.049], [3.549, 3.983, 10.484], [2.261, 9.691, 11.238], [9.837, 1.804, 10.695], [7.784, 0.582, 7.528], [1.443, 4.853, 6.138], [3.001, 4.612, 5.627], [5.181, 2.889, 12.467], [8.394, 4.509, 5.123], [8.338, 4.94, 8.372], [3.43, 1.327, 7.322], [1.965, 6.646, 8.607], [0.536, 7.417, 8.664], [7.045, 9.441, 11.221], [4.382, 4.26, 7.925], [9.19, 4.083, 9.448], [0.031, 8.687, 7.794], [7.431, 8.528, 7.37], [0.818, 9.346, 11.765], [4.541, 0.617, 13.826], [3.888, 6.796, 15.421], [0.649, 3.451, 6.045], [0.347, 5.81, 5.334], [6.938, 9.769, 9.654], [4.195, 2.248, 6.234], [9.213, 5.822, 5.649], [9.158, 5.789, 7.276], [6.268, 3.432, 11.414], [9.852, 1.128, 5.801], [3.039, 0.634, 11.674], [2.025, 4.514, 10.733], [8.248, 0.815, 5.974], [3.086, 7.684, 7.989], [8.273, 8.459, 5.954], [10.147, 2.132, 8.077], [2.488, 7.564, 15.483], [4.362, 3.335, 9.262], [3.798, 1.894, 8.794], [8.805, 1.465, 11.9], [5.72, 10.06, 11.87], [8.236, 10.411, 11.816], [9.255, 1.03, 20.611], [5.332, 9.867, 21.312], [7.871, 9.597, 16.917], [4.058, 2.724, 22.51], [5.531, 6.188, 20.999], [6.156, 9.126, 14.973], [9.582, 7.788, 20.116], [2.921, 4.682, 18.542], [4.311, 6.228, 18.482], [6.452, 4.288, 17.019], [1.232, 6.846, 14.698], [2.951, 7.75, 22.256], [9.374, 7.489, 17.073], [1.163, 4.4, 20.816], [5.425, 2.654, 20.969], [7.885, 0.988, 22.147], [0.494, 6.396, 20.799], [3.934, 4.355, 16.793], [1.748, 9.766, 18.854], [7.337, 0.51, 18.488], [2.711, 4.403, 22.119], [3.512, 9.705, 22.704], [8.968, 3.834, 20.289], [7.295, 6.749, 19.951], [0.093, 2.598, 21.076], [2.056, 1.101, 17.964], [6.13, 8.136, 21.801], [6.98, 5.975, 22.497], [3.917, 4.307, 20.474], [6.445, 4.373, 20.592], [1.823, 7.384, 16.999], [8.845, 9.508, 22.11], [1.257, 8.345, 21.346], [0.035, 6.06, 16.361], [6.074, 0.777, 16.88], [4.523, 9.851, 15.923], [7.628, 3.996, 18.62], [8.106, 7.609, 21.671], [3.577, 1.049, 16.561], [9.254, 2.657, 22.629], [10.117, 4.003, 15.365], [1.58, 2.733, 22.681], [1.681, 6.159, 22.56], [1.235, 0.741, 21.141], [6.724, 7.2, 17.297], [8.081, 8.13, 18.545], [3.301, 2.63, 18.484], [0.67, 2.293, 18.988], [10.342, 9.838, 20.548], [3.985, 7.777, 20.598], [6.555, 9.351, 19.394], [4.955, 2.586, 17.082], [6.269, 0.044, 22.887], [5.258, 5.956, 16.596], [6.56, 6.17, 14.909], [8.814, 8.979, 14.29], [9.141, 4.882, 17.67], [2.876, 8.056, 18.688], [10.307, 3.116, 17.314], [8.892, 5.978, 12.022], [8.017, 4.301, 21.995], [9.145, 6.359, 14.814], [6.548, 0.926, 20.583], [1.857, 6.383, 19.353], [4.242, 8.892, 17.581], [6.779, 2.74, 22.477], [9.41, 6.033, 22.007], [3.935, 0.928, 20.633], [4.136, 6.016, 22.518], [7.737, 7.768, 15.563], [2.81, 1.124, 22.28], [8.466, 2.282, 17.847], [10.263, 7.706, 12.995], [1.078, 2.871, 13.906], [6.039, 2.515, 18.849], [3.229, 2.878, 14.267], [1.218, 4.629, 17.395], [7.737, 0.379, 14.988], [9.145, 9.903, 18.911], [5.814, 2.606, 14.992], [2.117, 6.049, 10.11], [7.921, 4.596, 14.18]]}, "structure_after_r2SCAN": {"cell_angstrom": [10.5, 10.5, 28.0], "elements": "O O O Si O O O Si Si Si O O O O Si O O O O O O O O O O Si Si O O O Si Si O Si O O Si O O O Si Si Si O Si O O Si O O O O O O O O Si O Si O O Si Si O Si O Si Si O Si O O O Hf O O Hf O O Hf O O O Hf O O Hf Hf Hf O O Hf Hf O O O Hf Hf O O O O O O O Hf O Hf Hf Hf O O O O O O O Hf O O Hf O O Hf O Hf O O O Hf Hf O Hf O O O O O O O O Hf Hf O Pr Pr O O O Pr O O O Pr", "tags": "1001110110101101100000101001101011100010000010100111001000101100001101112212211111121222211122112122221221111212122211112211211111112121122221211111111111", "positions_angstrom": [[9.614, 1.723, 13.19], [8.244, 7.063, 5.113], [1.873, 1.411, 6.932], [5.045, 2.094, 13.721], [6.593, 5.084, 11.628], [3.798, 8.798, 14.558], [1.326, 9.439, 7.201], [7.724, 6.194, 11.074], [10.221, 2.838, 9.5], [7.905, 9.722, 8.408], [7.806, 2.805, 11.769], [9.821, 8.393, 6.391], [7.423, 7.802, 11.374], [1.606, 1.36, 16.077], [4.308, 3.884, 6.321], [2.46, 9.681, 9.595], [5.947, 3.198, 9.81], [9.495, 9.501, 8.738], [7.973, 9.884, 5.198], [5.726, 4.216, 5.598], [7.394, 2.097, 5.465], [3.8, 10.243, 7.426], [1.546, 4.425, 12.212], [7.485, 3.846, 7.515], [7.657, 5.996, 9.429], [7.238, 3.66, 5.902], [0.405, 1.994, 6.681], [1.19, 3.4, 9.83], [3.151, 8.591, 12.016], [1.698, 5.361, 7.668], [4.124, 9.864, 12.575], [2.68, 9.256, 8.049], [3.592, 3.987, 10.449], [2.123, 9.619, 11.186], [9.763, 1.674, 10.545], [7.784, 0.582, 7.528], [1.443, 4.853, 6.138], [3.001, 4.612, 5.627], [5.306, 2.703, 12.235], [8.394, 4.509, 5.123], [8.338, 4.94, 8.372], [3.43, 1.327, 7.322], [1.965, 6.646, 8.607], [0.536, 7.417, 8.664], [6.988, 9.37, 11.265], [4.382, 4.26, 7.925], [9.229, 4.093, 9.428], [0.031, 8.687, 7.794], [7.431, 8.528, 7.37], [0.628, 9.242, 11.49], [4.862, 0.412, 13.658], [4.683, 6.414, 15.02], [0.649, 3.451, 6.045], [0.347, 5.81, 5.334], [7.018, 9.814, 9.714], [4.195, 2.248, 6.234], [9.213, 5.822, 5.649], [9.158, 5.789, 7.276], [6.375, 3.492, 11.342], [9.852, 1.128, 5.801], [2.9, 0.419, 11.982], [2.065, 4.473, 10.709], [8.248, 0.815, 5.974], [3.086, 7.684, 7.989], [8.273, 8.459, 5.954], [10.147, 2.132, 8.077], [3.347, 7.284, 15.044], [4.425, 3.318, 9.246], [3.798, 1.894, 8.794], [8.794, 1.493, 11.816], [5.463, 9.519, 11.726], [7.96, 10.561, 11.978], [10.106, 0.803, 20.253], [6.183, 9.64, 20.953], [8.676, 9.279, 16.618], [4.909, 2.497, 22.151], [6.382, 5.961, 20.641], [6.991, 8.907, 14.566], [10.437, 7.575, 19.77], [3.752, 4.435, 18.199], [5.149, 5.984, 18.148], [7.365, 4.011, 16.537], [2.031, 6.619, 14.324], [3.802, 7.523, 21.897], [10.268, 7.252, 16.734], [2.014, 4.173, 20.458], [6.276, 2.427, 20.611], [8.736, 0.761, 21.789], [1.345, 6.17, 20.441], [4.827, 4.108, 16.51], [2.639, 9.522, 18.494], [8.227, 0.247, 18.155], [3.562, 4.176, 21.76], [4.363, 9.478, 22.346], [9.803, 3.588, 19.93], [8.159, 6.502, 19.606], [0.944, 2.372, 20.718], [2.848, 0.855, 17.623], [6.982, 7.909, 21.442], [7.831, 5.748, 22.138], [4.768, 4.08, 20.115], [7.297, 4.146, 20.234], [2.707, 7.209, 16.581], [9.696, 9.282, 21.751], [2.108, 8.118, 20.988], [0.892, 5.835, 16.011], [6.949, 0.533, 16.531], [5.437, 9.63, 15.608], [8.444, 3.786, 18.249], [8.957, 7.382, 21.312], [4.408, 0.73, 16.335], [10.105, 2.43, 22.27], [10.797, 3.661, 15.054], [2.431, 2.506, 22.323], [2.533, 5.932, 22.202], [2.086, 0.514, 20.782], [7.612, 6.888, 16.974], [8.956, 7.862, 18.193], [4.099, 2.39, 18.143], [1.505, 2.068, 18.646], [11.194, 9.611, 20.189], [4.836, 7.55, 20.239], [7.441, 9.105, 19.073], [5.758, 2.312, 16.76], [7.12, -0.182, 22.528], [6.097, 5.717, 16.244], [7.331, 5.99, 14.566], [9.665, 8.684, 13.976], [10.005, 4.668, 17.382], [3.745, 7.794, 18.304], [11.121, 2.889, 16.985], [9.061, 5.836, 11.89], [8.868, 4.074, 21.636], [9.952, 6.043, 14.52], [7.399, 0.699, 20.224], [2.673, 6.161, 18.956], [5.141, 8.497, 17.123], [7.63, 2.513, 22.119], [10.261, 5.806, 21.648], [4.786, 0.701, 20.275], [4.987, 5.789, 22.16], [8.578, 7.491, 15.212], [3.662, 0.897, 21.921], [9.298, 2.055, 17.521], [10.954, 7.189, 12.632], [1.624, 2.465, 13.623], [6.853, 2.324, 18.496], [3.7, 2.718, 14.266], [2.066, 4.387, 17.005], [8.584, 0.075, 14.682], [10.026, 9.679, 18.534], [6.365, 2.306, 14.635], [2.076, 6.036, 10.122], [8.609, 4.262, 13.967]]}, "notes_on_the_results": {"known_limit": "Where our DFT code holds a lanthanide's 4f shell in the core, it uses pslibrary's PAW files with an added f projector. That projector was set by agreement with VASP, so a repeat in VASP isn't wholly independent. "}, "run_times": ["melt and quench of 2 cells with the learned potential PET-MAD, 64 runs (154 atoms): 2,975 to 7,373 s each on 4 vCPUs (AMD EPYC, Intel Xeon).", "r²SCAN relaxation in our DFT code, 128 runs (154 atoms): 126 to 710 s each on 16 vCPUs (AMD EPYC, Intel Xeon).", "HSE06 single point in our DFT code, 4 runs (154 atoms): 412 to 942 s each on 16 vCPUs (AMD EPYC, Intel Xeon)."]}